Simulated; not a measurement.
{"formula": "Cs2Ca2BiAs", "space_group": "P4mm", "property": "spin–orbit splittings at the band edges", "method": {"name": "r²SCAN with spin–orbit coupling", "program": "dft", "known_error": "In our tests on 11 semiconductors with no atom heavier than tellurium, r²SCAN's split-off energies were typically 5% under the measured ones (in Carrier and Wei, arXiv:cond-mat/0403409), while its gaps are usually too narrow, and its spin splittings have had only one test against measurement (Sakano et al., arXiv:1205.3005)."}, "notes": ["The bands, and so the gap, were made self-consistent with spin–orbit coupling, with no atom moved.", "The remaining notes are on the crystal's structure and ground state.", "Without spin–orbit coupling, the gap in r²SCAN+rVV10 of a compound of Pb, Bi or Po can be far wider than the real one, as it is in PbTe and Bi₂Te₃.", "With spin–orbit coupling a gap in r²SCAN+rVV10 is usually too narrow, so it needn't be nearer the real one than the gap without."], "structure": {"cell": {"a": 5.301, "c": 8.591}, "sites": [["Cs", "1a", 0, 0, 0], ["Cs", "1b", 0.5, 0.5, 0.2591], ["Ca", "2c", 0.5, 0, 0.6493], ["Bi", "1a", 0, 0, 0.4425], ["As", "1b", 0.5, 0.5, 0.8107]], "relaxed_in": "r²SCAN+rVV10", "starting_structure": "a calculated one from the Open Quantum Materials Database"}, "values": {"r²SCAN_gap_without_the_coupling_eV": 1.75, "r²SCAN_gap_with_the_coupling_eV": 1.33, "valence_top_at": "Z", "conduction_bottom_at": "Γ", "valence_spin_splitting_meV": 0, "valence_spin_splitting_coefficient_α_eV_Å": "under 0.05", "conduction_spin_splitting_meV": 0, "conduction_spin_splitting_coefficient_α_eV_Å": 0.14}, "ground_state": {"method": "r²SCAN+rVV10", "program": "dft", "energy_above_hull_meV_per_atom": 14, "magnetic_order": "none"}, "notes_on_the_results": {"notes": ["Without the coupling, neither edge is a threefold level that lies clear of the other bands, so no split-off energy is given.", "Spins at the valence edge: the band's two branches lie within 1 meV of each other. Near Z they have no splitting that is linear in k, or one with a coefficient under 0.05 eV Å.", "Spins at the conduction edge: the band's two branches lie within 1 meV of each other. Near Γ they part by 2αk, with a linear coefficient α of 0.14 eV Å across [0 0 1] and next to nothing along it. The spins circle round the point at right angles to k, in Rashba's pattern. Their component along any one axis makes up at most 50% of their squared length, with each direction of k weighted by its splitting squared. Rashba's pattern makes up 100% of the spins' squared length, with the same weights."]}, "run_times": {"this_property": ["r²SCAN single point, 2 runs (6 atoms): 7 s (36 k-points) and 13 s (150 k-points) on 4 vCPUs (Intel Xeon).", "r²SCAN single point with band energies, 2 runs (6 atoms, 36 k-points): 12 s (bands at 12 k-points) and 21 s (bands at 46 k-points) on 4 vCPUs (Intel Xeon).", "r²SCAN+SOC single point with band energies (6 atoms, 36 k-points, with a search for the band edges over many further k-points): 38 s on 16 vCPUs (Intel Xeon).", "Together these used 14 vCPU-minutes."]}}